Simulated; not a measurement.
{"case": "As in place of Si at the interface of TiSi(101) on Si(001)", "method": "The results below are calculated by density functional theory, and not measured. Each follows the name of its functional. The learned potential PET-MAD relaxed 251 starting structures. From its lowest and displacements of the best, r²SCAN in our DFT code (PAW, 500 eV, Gaussian smearing of 0.1 eV) relaxed 22 to 0.02 eV/Å on a shifted 3×3 k-mesh, and gave the listed sites' values on 6×6. The slab has a dipole correction. Its two ends are held, at the distance that PET-MAD's relaxation or else the clean cell gave, unless r²SCAN's stress across it was over 0.3 GPa and so reset that. HSE06, also in our DFT code, ran on the whole cell at r²SCAN's structures. Its value is its difference from r²SCAN on 4×4, added to r²SCAN's. Taking that on 3×3 instead moves the energies and shifts that are given by up to 0.01 eV. For 5 of HSE06's sites our DFT code warned that a state with a gap or unpaired electrons might lie lower, which wasn't pursued. Band edges are the bulk crystal's in the same functional, placed in the cell by the potential at its atoms. For the lower density, only each region's lowest site, and any undistorted rival of a distorted one, were relaxed again by r²SCAN in a wider cell, with spin where they had it and values on 3×3. The meshes leave a change of under about 0.03 eV between the densities unresolved. A site has spin only where a moment is given. Nothing has spin–orbit coupling.", "check_against_measurements": "This method failed its check against measurements: r²SCAN missed 14 segregation and partition energies at silicides and germanides by 0.46 eV (root mean square), against 0.28 eV for guessing zero, though nearly all of those rest on one study each and about half weren't at equilibrium. Its shifts at the lowest site missed 22 measured changes in the effective barrier, mostly at unknown densities of dopant, by 0.26 eV, against 0.29 eV for guessing no change, and had the right sign for only 11 of the 15 that were 0.1 eV or more. No measurement tested the segregation energy from the semiconductor's interior, which site is lowest, the barriers themselves, or any value in HSE06 or at the lower density.", "numerical_checks": "In 24 cases at contacts, r²SCAN single points in VASP came within 0.08 eV of our DFT code's for one segregation energy each and any shift, and a finer k-mesh moved those by up to 0.04 eV. A longer search found no lower site for that energy but for a form of Se in Si that only a dense sheet can take. A slab thinner by a fifth moved four dopants' energies at one contact by up to 0.07 eV from the semiconductor's interior and 0.13 eV from the metal's.", "limits": "This is one ordered interface at 0 K, with one dopant atom in each cell. It has no steps, dislocations, vacancies, clusters or second phases, which can dominate a real sample, and nothing tests whether so much of the dopant would dissolve.", "interface": "Calculated figures here are r²SCAN's, unless another method is named. TiSi (FeB type, space group Pnma, with a = 6.51, b = 3.63 and c = 4.99 Å before straining) is laid with its (101) face on Si(001), and its [0 1 0] direction along the semiconductor's [1 −1 0]. The semiconductor has r²SCAN's own lattice, and the contact is strained to fit it, by +6.0% along that direction and −6.1% across it. This orientation was picked because it fits a small cell, and needn't be the one in which a real film grows. The Si ends in a plane of 4 Si, with 2 bonds between those atoms. The next plane has 4 Si and 2 Ti, and the one over it 4 Si and 2 Ti. The bonds from the semiconductor to the contact, up to 1.2 times the sum of the covalent radii, are 8 Si–Ti of 2.70 to 2.83 Å and 2 Si–Si of 2.55 Å. The slab has 30 Å of the semiconductor under 13 Å of the contact. The contact's far face is held on the strained crystal's sites, and is bare. Hydrogen closes every bond of the semiconductor's far face. The learned potential PET-MAD searched over where each crystal ends and how the two lie, with single atoms of Ti and Si added or removed, and r²SCAN relaxed 10 of its lowest structures. The lowest of those was taken. Short anneals with that potential then found no lower arrangement of the same atoms. The search may have missed a lower structure, and kept only abrupt ones, so any mixing or further reaction of the two crystals is left out. The structure wasn't compared with a measured one.", "definitions": "The segregation energy is that of the cell with As on the lowest site found at the interface, less that with it on the lowest found in one side's interior, both in place of Si. It is negative where the dopant prefers the interface, which reaches from about 3.6 Å under the boundary to 4.0 Å over it. The boundary is the height at which Si, below, meets TiSi. The energies in sites count from that lowest site at the interface. Every cell is neutral and has one dopant, so in an interior too the dopants form a sheet. Its carriers can pass to the other side, 1 to 2 nm away, so that reference isn't a bulk crystal's at a set Fermi level. The shift is the doped cell's barrier for electrons less the clean cell's, from the electrostatic potential at the deep atoms of each side, so that it includes any band bending in the first 1 to 2 nm. The barrier for holes changes by as much the other way. A barrier lies between the Fermi level and a band edge of bulk Si, and is negative where the Fermi level is in that band. As was also tried in place of Ti or as an interstitial, with DFT only where the potential put that near the lowest. Sites that replace different atoms are compared at the chemical potentials that the crystals Si and TiSi set.", "warnings": ["Some of these results are doubtful; see the notes after them."], "dopant_density_in_1e14_per_cm2": 1.69, "segregation_energy_eV": {"from the interior of Si": {"r2SCAN": -0.75, "HSE06": -0.83}, "from the interior of TiSi": {"r2SCAN": -0.36, "HSE06": -0.39}}, "electron_barrier_shift_eV": {"r2SCAN": -0.32, "HSE06": -0.37}, "lowest_site_at_the_interface": {"relaxed_in": "r2SCAN", "place": "the second atomic layer of Si", "sort": "in place of Si", "height_over_the_boundary_A": -2.0, "neighbours": "4 Si at 2.40 to 2.50 Å", "replaces_atom": 81}, "partition_energy_eV": {"inside TiSi less inside Si": {"r2SCAN": -0.39, "HSE06": -0.44}}, "barriers_eV": {"r2SCAN": {"clean": {"for electrons": 0.44, "for holes": 0.34}, "doped": {"for electrons": 0.12, "for holes": 0.66}}, "HSE06": {"clean": {"for electrons": 0.6, "for holes": 0.56}, "doped": {"for electrons": 0.23, "for holes": 0.93}}}, "at_a_lower_density_in_r2SCAN": {"dopant_density_in_1e14_per_cm2": 0.84, "segregation_energy_eV": {"from the interior of Si": -0.77, "from the interior of TiSi": -0.41}, "electron_barrier_shift_eV": -0.16, "neighbours_at_the_interface": "4 Si at 2.40 to 2.50 Å"}, "sites": [{"relaxed_in": "r2SCAN", "place": "the interior of Si", "sort": "in place of Si", "height_over_the_boundary_A": -15.6, "neighbours": "4 Si at 2.44 Å", "replaces_atom": 44, "counts_as_the_interface": false, "energy_eV": {"r2SCAN": 0.75, "HSE06": 0.83}, "raises_the_upper_ends_levels_against_the_lowers_by_eV": {"r2SCAN": 0.51}}, {"relaxed_in": "r2SCAN", "place": "the seventh atomic layer of Si", "sort": "in place of Si", "height_over_the_boundary_A": -8.8, "neighbours": "4 Si at 2.43 Å", "replaces_atom": 58, "counts_as_the_interface": false, "energy_eV": {"r2SCAN": 0.67}, "raises_the_upper_ends_levels_against_the_lowers_by_eV": {"r2SCAN": 0.46}}, {"relaxed_in": "r2SCAN", "place": "the third atomic layer of Si", "sort": "in place of Si", "height_over_the_boundary_A": -3.4, "neighbours": "4 Si at 2.41 to 2.44 Å", "replaces_atom": 86, "counts_as_the_interface": true, "energy_eV": {"r2SCAN": 0.39, "HSE06": 0.38}, "electron_barrier_shift_eV": {"r2SCAN": -0.46, "HSE06": -0.6}}, {"relaxed_in": "r2SCAN", "place": "the second atomic layer of Si", "sort": "in place of Si", "height_over_the_boundary_A": -2.0, "neighbours": "4 Si at 2.40 to 2.50 Å", "replaces_atom": 81, "counts_as_the_interface": true, "energy_eV": {"r2SCAN": 0.0, "HSE06": 0.0}, "electron_barrier_shift_eV": {"r2SCAN": -0.32, "HSE06": -0.37}}, {"relaxed_in": "r2SCAN", "place": "the first atomic layer of Si", "sort": "in place of Si", "height_over_the_boundary_A": -1.0, "neighbours": "3 Si at 2.45 to 2.59 Å and 2 Ti at 2.74 Å", "replaces_atom": 82, "counts_as_the_interface": true, "energy_eV": {"r2SCAN": 0.34}, "electron_barrier_shift_eV": {"r2SCAN": -0.15}}, {"relaxed_in": "r2SCAN", "place": "the first atomic layer of TiSi", "sort": "in place of Si", "height_over_the_boundary_A": 0.5, "neighbours": "3 Si at 2.59 to 2.65 Å and 4 Ti at 2.64 to 2.89 Å", "replaces_atom": 106, "counts_as_the_interface": true, "energy_eV": {"r2SCAN": 0.1, "HSE06": 0.09}, "electron_barrier_shift_eV": {"r2SCAN": -0.07, "HSE06": -0.08}}, {"relaxed_in": "r2SCAN", "place": "the first atomic layer of TiSi", "sort": "in place of Si", "height_over_the_boundary_A": 1.0, "neighbours": "2 Si at 2.54 Å and 4 Ti at 2.57 to 2.68 Å", "replaces_atom": 107, "counts_as_the_interface": true, "energy_eV": {"r2SCAN": 0.23}, "electron_barrier_shift_eV": {"r2SCAN": -0.08}}, {"relaxed_in": "r2SCAN", "place": "the second atomic layer of TiSi", "sort": "in place of Si", "height_over_the_boundary_A": 2.2, "neighbours": "6 Ti at 2.58 to 2.61 Å", "replaces_atom": 104, "counts_as_the_interface": true, "energy_eV": {"r2SCAN": 0.2}, "electron_barrier_shift_eV": {"r2SCAN": -0.04}}, {"relaxed_in": "r2SCAN", "place": "the interior of TiSi", "sort": "in place of Si", "height_over_the_boundary_A": 8.5, "neighbours": "7 Ti at 2.56 to 2.77 Å and 2 Si at 2.57 Å", "replaces_atom": 132, "counts_as_the_interface": false, "energy_eV": {"r2SCAN": 0.36, "HSE06": 0.39}}, {"relaxed_in": "r2SCAN", "place": "the interior of TiSi", "sort": "in place of Si", "height_over_the_boundary_A": 8.9, "neighbours": "7 Ti at 2.50 to 2.67 Å and 2 Si at 2.54 Å", "replaces_atom": 133, "counts_as_the_interface": false, "energy_eV": {"r2SCAN": 0.38}}], "change_in_an_electrons_potential_energy": {"about": "In r²SCAN, with the dopant on that lowest site: the median over the other atoms in slices of 4 Å, against the deep atoms of Si.", "height_over_the_boundary_A": [-30, -27, -22, -18, -14, -10, -6, -2, 2, 6, 10, 13], "eV": [0.0, 0.0, 0.0, 0.0, 0.0, 0.0, 0.0, 0.05, 0.29, 0.31, 0.32, 0.32]}, "structures": {"about": "Cartesian positions in Å, both relaxed in r²SCAN. The doped one has the lowest site at the interface, and began from PET-MAD's relaxed structure. Atoms count from 1.", "cell": [[7.6993, 0.0, 0.0], [0.0, 7.6993, 0.0], [0.0, 0.0, 58.937]], "boundary_z": 38.38, "held_atoms": [1, 2, 9, 10, 17, 18, 25, 26, 33, 34, 35, 36, 37, 38, 39, 40, 143, 144, 146, 147, 148, 149, 154, 155, 157, 158, 159, 160], "clean": ["Si 3.558 3.859 7.873", "Si 3.905 5.785 9.158", "Si 5.826 1.935 10.518", "Si 5.789 3.859 11.877", "Si 0.015 0.010 13.238", "Si 0.017 1.935 14.599", "Si 1.942 5.784 15.960", "Si 1.942 0.009 17.321", "Si 3.558 0.010 7.871", "Si 3.905 1.934 9.159", "Si 5.826 5.784 10.518", "Si 5.789 0.010 11.878", "Si 0.015 3.859 13.238", "Si 0.017 5.784 14.599", "Si 1.942 1.934 15.960", "Si 1.942 3.859 17.322", "Si 7.407 3.860 7.876", "Si 0.057 5.785 9.161", "Si 1.977 1.935 10.519", "Si 1.940 3.860 11.879", "Si 3.865 0.010 13.239", "Si 3.867 1.935 14.600", "Si 5.792 5.784 15.960", "Si 5.792 0.009 17.321", "Si 7.407 0.011 7.877", "Si 0.057 1.935 9.160", "Si 1.977 5.784 10.519", "Si 1.940 0.010 11.879", "Si 3.865 3.859 13.239", "Si 3.867 5.784 14.600", "Si 5.792 1.934 15.960", "Si 5.792 3.859 17.322", "H 2.086 3.859 7.664", "H 4.129 3.859 6.501", "H 2.086 0.010 7.659", "H 4.132 0.010 6.502", "H 0.270 3.860 6.501", "H 5.933 3.861 7.679", "H 5.932 0.012 7.684", "H 0.266 0.010 6.500", "Si 3.867 3.859 18.683", "Si 3.867 5.784 20.044", "Si 5.792 1.933 21.404", "Si 5.792 3.858 22.764", "Si 0.018 0.009 24.129", "Si 0.018 1.936 25.489", "Si 1.943 5.779 26.847", "Si 1.943 0.006 28.202", "Si 3.868 3.860 29.581", "Si 3.867 0.009 18.682", "Si 3.867 1.933 20.043", "Si 5.792 5.784 21.405", "Si 5.792 0.009 22.767", "Si 0.018 3.857 24.124", "Si 0.018 5.780 25.487", "Si 1.943 1.936 26.850", "Si 1.943 3.859 28.217", "Si 3.868 0.005 29.560", "Si 0.018 3.859 18.683", "Si 0.018 5.784 20.044", "Si 1.942 1.933 21.404", "Si 1.942 3.858 22.764", "Si 3.867 0.009 24.129", "Si 3.867 1.936 25.489", "Si 5.792 5.779 26.847", "Si 5.792 0.006 28.202", "Si 0.018 3.860 29.581", "Si 0.018 0.009 18.682", "Si 0.018 1.933 20.043", "Si 1.942 5.784 21.405", "Si 1.942 0.009 22.767", "Si 3.867 3.857 24.124", "Si 3.867 5.780 25.487", "Si 5.792 1.936 26.850", "Si 5.792 3.859 28.217", "Si 0.018 0.005 29.560", "Si 3.868 5.793 30.936", "Si 5.792 1.918 32.286", "Si 5.792 3.852 33.621", "Si 0.018 0.026 35.060", "Si 0.018 1.956 36.416", "Si 1.943 4.908 37.554", "Si 3.868 1.921 30.927", "Si 5.792 5.797 32.298", "Si 5.792 0.013 33.684", "Si 0.018 3.820 34.972", "Si 0.018 5.747 36.340", "Si 1.943 2.476 37.736", "Si 0.018 5.793 30.936", "Si 1.943 1.918 32.286", "Si 1.943 3.851 33.621", "Si 3.868 0.026 35.060", "Si 3.868 1.956 36.416", "Si 5.793 4.908 37.555", "Si 0.018 1.921 30.927", "Si 1.943 5.797 32.299", "Si 1.943 0.013 33.684", "Si 3.868 3.820 34.972", "Si 3.868 5.747 36.341", "Si 5.792 2.475 37.736", "Ti 0.018 6.099 39.031", "Ti 1.943 6.933 41.613", "Ti 1.943 2.291 40.561", "Si 0.018 0.567 40.462", "Si 1.943 4.845 40.227", "Si 1.943 0.226 38.945", "Si 0.018 3.559 39.370", "Ti 0.018 1.436 42.909", "Ti 1.943 5.262 44.535", "Ti 0.018 4.492 41.888", "Si 0.018 3.557 44.438", "Si 1.943 0.146 44.112", "Si 1.943 3.149 42.990", "Si 0.018 6.550 43.343", "Ti 3.868 6.099 39.031", "Ti 5.792 6.933 41.613", "Ti 5.793 2.291 40.560", "Si 3.868 0.567 40.462", "Si 5.793 4.845 40.227", "Si 5.792 0.225 38.945", "Si 3.868 3.559 39.371", "Ti 3.868 1.436 42.909", "Ti 5.793 5.262 44.535", "Ti 3.867 4.492 41.888", "Si 3.868 3.557 44.438", "Si 5.793 0.146 44.111", "Si 5.793 3.149 42.990", "Si 3.868 6.550 43.343", "Ti 1.943 2.208 45.552", "Ti 0.018 4.408 46.861", "Ti 0.018 7.451 45.845", "Si 1.943 6.110 46.969", "Si 0.018 1.820 47.286", "Ti 5.792 2.208 45.552", "Ti 3.868 4.408 46.861", "Ti 3.868 7.451 45.845", "Si 5.793 6.110 46.969", "Si 3.868 1.820 47.286", "Ti 1.943 5.149 49.510", "Ti 1.943 0.538 48.501", "Si 0.018 6.525 48.433", "Si 1.943 3.115 48.041", "Ti 0.018 7.388 50.852", "Ti 1.943 3.520 52.437", "Ti 0.018 2.761 49.760", "Si 0.018 1.816 52.369", "Si 1.943 6.098 52.033", "Si 1.943 1.393 50.919", "Si 0.018 4.810 51.255", "Ti 5.793 5.149 49.510", "Ti 5.793 0.538 48.501", "Si 3.868 6.525 48.433", "Si 5.793 3.115 48.040", "Ti 3.868 7.388 50.852", "Ti 5.793 3.520 52.437", "Ti 3.868 2.761 49.760", "Si 3.868 1.816 52.369", "Si 5.793 6.098 52.033", "Si 5.793 1.393 50.919", "Si 3.868 4.810 51.255"], "doped": ["Si 3.558 3.859 7.837", "Si 3.905 5.785 9.123", "Si 5.826 1.935 10.484", "Si 5.789 3.861 11.845", "Si 0.015 0.012 13.207", "Si 0.017 1.937 14.569", "Si 1.942 5.787 15.931", "Si 1.942 0.013 17.293", "Si 3.558 0.010 7.836", "Si 3.905 1.934 9.123", "Si 5.826 5.785 10.484", "Si 5.789 0.011 11.845", "Si 0.015 3.861 13.207", "Si 0.017 5.787 14.569", "Si 1.942 1.938 15.932", "Si 1.942 3.863 17.294", "Si 7.407 3.860 7.840", "Si 0.057 5.785 9.125", "Si 1.977 1.936 10.485", "Si 1.940 3.861 11.846", "Si 3.865 0.012 13.208", "Si 3.867 1.937 14.570", "Si 5.792 5.787 15.931", "Si 5.792 0.013 17.294", "Si 7.407 0.011 7.841", "Si 0.057 1.935 9.125", "Si 1.977 5.785 10.485", "Si 1.940 0.011 11.846", "Si 3.865 3.862 13.207", "Si 3.867 5.787 14.569", "Si 5.792 1.938 15.932", "Si 5.792 3.863 17.294", "H 2.086 3.859 7.629", "H 4.129 3.859 6.466", "H 2.086 0.010 7.624", "H 4.132 0.010 6.466", "H 0.270 3.860 6.465", "H 5.933 3.861 7.644", "H 5.932 0.012 7.649", "H 0.266 0.010 6.465", "Si 3.867 3.864 18.657", "Si 3.867 5.789 20.019", "Si 5.792 1.939 21.380", "Si 5.792 3.864 22.742", "Si 0.017 0.017 24.108", "Si 0.017 1.943 25.471", "Si 1.942 5.788 26.827", "Si 1.942 0.013 28.187", "Si 3.866 3.872 29.562", "Si 3.867 0.014 18.656", "Si 3.867 1.938 20.018", "Si 5.792 5.790 21.382", "Si 5.792 0.016 22.745", "Si 0.017 3.864 24.104", "Si 0.017 5.788 25.466", "Si 1.942 1.944 26.834", "Si 1.941 3.870 28.199", "Si 3.867 0.012 29.548", "Si 0.017 3.864 18.657", "Si 0.017 5.789 20.019", "Si 1.942 1.939 21.380", "Si 1.942 3.864 22.742", "Si 3.867 0.017 24.108", "Si 3.867 1.943 25.470", "Si 5.792 5.788 26.827", "Si 5.791 0.014 28.187", "Si 0.017 3.872 29.564", "Si 0.017 0.014 18.656", "Si 0.017 1.939 20.018", "Si 1.942 5.790 21.382", "Si 1.942 0.016 22.745", "Si 3.867 3.864 24.104", "Si 3.867 5.788 25.466", "Si 5.791 1.944 26.834", "Si 5.792 3.870 28.199", "Si 0.017 0.014 29.546", "Si 3.866 5.800 30.928", "Si 5.790 1.932 32.266", "Si 5.779 3.854 33.617", "Si 0.017 0.006 35.004", "As 0.017 1.964 36.407", "Si 1.941 4.927 37.557", "Si 3.866 1.935 30.906", "Si 5.794 5.803 32.293", "Si 5.773 0.033 33.665", "Si 0.017 3.868 34.948", "Si 0.018 5.770 36.358", "Si 2.009 2.513 37.812", "Si 0.017 5.802 30.925", "Si 1.942 1.932 32.266", "Si 1.955 3.853 33.617", "Si 3.867 0.040 35.066", "Si 3.867 1.968 36.425", "Si 5.792 4.927 37.554", "Si 0.017 1.933 30.908", "Si 1.939 5.802 32.293", "Si 1.960 0.033 33.665", "Si 3.867 3.834 34.985", "Si 3.866 5.764 36.343", "Si 5.724 2.514 37.814", "Ti 0.017 6.105 39.034", "Ti 1.947 6.939 41.610", "Ti 1.924 2.290 40.550", "Si 0.017 0.562 40.473", "Si 1.938 4.852 40.234", "Si 1.944 0.219 38.949", "Si 0.017 3.574 39.376", "Ti 0.017 1.430 42.919", "Ti 1.940 5.258 44.528", "Ti 0.017 4.488 41.896", "Si 0.018 3.554 44.445", "Si 1.944 0.142 44.111", "Si 1.942 3.141 42.993", "Si 0.018 6.549 43.344", "Ti 3.868 6.095 39.032", "Ti 5.787 6.939 41.610", "Ti 5.810 2.291 40.550", "Si 3.867 0.573 40.459", "Si 5.796 4.851 40.236", "Si 5.790 0.220 38.949", "Si 3.867 3.541 39.377", "Ti 3.868 1.428 42.912", "Ti 5.795 5.258 44.528", "Ti 3.867 4.476 41.879", "Si 3.867 3.556 44.442", "Si 5.790 0.141 44.111", "Si 5.793 3.142 42.993", "Si 3.867 6.541 43.342", "Ti 1.944 2.205 45.548", "Ti 0.018 4.405 46.865", "Ti 0.018 7.446 45.845", "Si 1.943 6.105 46.964", "Si 0.018 1.817 47.286", "Ti 5.791 2.205 45.548", "Ti 3.868 4.404 46.864", "Ti 3.867 7.445 45.845", "Si 5.792 6.105 46.964", "Si 3.868 1.816 47.286", "Ti 1.943 5.147 49.509", "Ti 1.943 0.535 48.499", "Si 0.018 6.523 48.434", "Si 1.943 3.112 48.039", "Ti 0.018 7.388 50.852", "Ti 1.943 3.520 52.437", "Ti 0.018 2.759 49.759", "Si 0.018 1.816 52.369", "Si 1.943 6.098 52.034", "Si 1.943 1.393 50.920", "Si 0.018 4.810 51.255", "Ti 5.792 5.147 49.509", "Ti 5.793 0.535 48.499", "Si 3.868 6.523 48.434", "Si 5.792 3.112 48.039", "Ti 3.868 7.388 50.852", "Ti 5.793 3.520 52.437", "Ti 3.868 2.758 49.760", "Si 3.868 1.816 52.369", "Si 5.793 6.098 52.034", "Si 5.793 1.393 50.920", "Si 3.868 4.810 51.255"]}, "notes_on_the_results": {"warnings": ["In r²SCAN a site in the first atomic layer of TiSi is only 0.10 eV over the interface's lowest and gives a shift of −0.07 eV, so the shift hangs on which is taken.", "On some of the other sites r²SCAN's Fermi level reaches a band edge, which limits their shifts."]}, "run_times": ["r²SCAN relaxation in our DFT code, 27 runs (160 to 320 atoms): 206 to 757 s each on 16 vCPUs (AMD EPYC).", "search of the dopant's sites with the learned potential PET-MAD (160 atoms): 451 s on 16 vCPUs (Intel Xeon).", "r²SCAN single point in our DFT code, 30 runs (160 to 320 atoms): 124 to 897 s each on 16 vCPUs (AMD EPYC).", "HSE06 single point in our DFT code, 11 runs (160 atoms): 295 to 583 s each on 32 vCPUs (AMD EPYC).", "run in our DFT code that needed a larger machine (160 atoms): 472 s on 32 vCPUs (AMD EPYC).", "HSE06 single point in our DFT code (160 atoms): 879 s on 60 vCPUs (Intel Xeon).", "r²SCAN band edges of a bulk crystal in our DFT code, 2 runs (2 atoms): 5 s each on 16 vCPUs (AMD EPYC).", "HSE06 band edges of a bulk crystal in our DFT code (2 atoms): 7 s on 16 vCPUs (AMD EPYC)."]}